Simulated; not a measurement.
{"formula": "RaAl(BO3)F2", "space_group": "P6_3/m", "property": "spin–orbit splittings at the band edges", "method": {"name": "r²SCAN with spin–orbit coupling", "program": "dft", "known_error": "In our tests on 11 semiconductors with no atom heavier than tellurium, r²SCAN's split-off energies were typically 5% under the measured ones (in Carrier and Wei, arXiv:cond-mat/0403409), while its gaps are usually too narrow, and its spin splittings have had only one test against measurement (Sakano et al., arXiv:1205.3005)."}, "notes": ["The bands, and so the gap, were made self-consistent with spin–orbit coupling, with no atom moved.", "The crystal has an inversion, which with time reversal keeps every level twofold, so no band's spins are split.", "The remaining notes are on the crystal's structure and ground state.", "Nearly all the compounds of Ra from which the hull is built are copies of like elements' compounds, so a missing competing phase is likelier than usual.", "The gap in r²SCAN is typically 20 to 30% too narrow, by our tests."], "structure": {"cell": {"a": 4.945, "c": 9.662}, "sites": [["Ra", "2b", 0, 0, 0], ["Al", "2c", "1/3", "2/3", 0.25], ["B", "2d", "2/3", "1/3", 0.25], ["O", "6h", 0.3908, 0.054, 0.25], ["F", "4f", "1/3", "2/3", 0.059]], "relaxed_in": "r²SCAN", "starting_structure": "a guess, made by putting other elements into another crystal's structure, with its cell estimated from like compounds, by learned potentials and a fit to DFT's volumes"}, "values": {"r²SCAN_gap_without_the_coupling_eV": 6.67, "r²SCAN_gap_with_the_coupling_eV": 6.65, "valence_top_at": "H", "conduction_bottom_at": "Γ", "valence_spin_splitting_meV": 0, "valence_spin_splitting_coefficient_α_eV_Å": 0, "conduction_spin_splitting_meV": 0, "conduction_spin_splitting_coefficient_α_eV_Å": 0}, "ground_state": {"method": "r²SCAN", "program": "dft", "energy_above_hull_meV_per_atom": 0, "magnetic_order": "none"}, "notes_on_the_results": {"notes": ["Without the coupling, neither edge is a threefold level that lies clear of the other bands, so no split-off energy is given."]}, "run_times": {"this_property": ["r²SCAN+SOC single point with band energies (16 atoms, 75 k-points, with a search for the band edges over many further k-points): 2.8 min on 16 vCPUs (Intel Xeon)."]}}